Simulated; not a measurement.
{"formula": "Li4Au2CdAl", "space_group": "P-4m2", "property": "plasma frequency and Fermi velocity", "method": {"name": "r²SCAN", "program": "The DFT code and BoltzTraP2 26.3.1", "known_error": "In our tests on 28 metals, its plasma frequencies missed the measured ones by 13% in the median and were mostly too high, most of all in the magnets Fe and FeSn, at 1.7 and 2.6 times the measured."}, "notes": ["BoltzTraP2 interpolated the bands from 990 irreducible k-points. The sums over the Fermi surface are at 300 K, without spin–orbit coupling. The plasma frequency is Drude's, unscreened. All electrons are taken to have one mean free path λ, which isn't calculated. Correlations that make electrons heavier are left out."], "values": {"plasma_frequency_eV": 6.38, "rms_fermi_velocity_1e5_m_per_s": 8.92, "resistivity_times_mean_free_path_1e-16_ohm_m2": 11.2, "lowest_plasma_frequency_eV": 5.95, "highest_plasma_frequency_eV": 6.58, "resistivity_times_mean_free_path_along_best_axis_1e-16_ohm_m2": 10.4, "resistivity_times_mean_free_path_along_worst_axis_1e-16_ohm_m2": 13.4}, "structure": {"cell": {"a": 4.413, "c": 6.464}, "sites": [["Li", "1a", 0, 0, 0], ["Li", "1c", 0.5, 0.5, 0.5], ["Li", "2g", 0, 0.5, 0.2568], ["Au", "2g", 0, 0.5, 0.7205], ["Cd", "1b", 0.5, 0.5, 0], ["Al", "1d", 0, 0, 0.5]], "relaxed_in": "r²SCAN", "starting_structure": "a calculated one from the Open Quantum Materials Database"}, "ground_state": {"method": "r²SCAN", "program": "dft", "energy_above_hull_meV_per_atom": 0, "magnetic_order": "none"}, "notes_on_the_results": {"notes": ["The plasma frequency is 6.58 eV in the ab plane and 5.95 along c, with a root mean square of 6.38. On their own k-mesh, these sums have 0.31 states per eV and atom at the Fermi level.", "The resistivity times λ is 10.4 × 10⁻¹⁶ Ω m² in the ab plane and 13.4 along c, with a harmonic mean of 11.2."]}, "run_times": {"this_property": ["r²SCAN single point with band energies, 2 runs (8 atoms, 384 k-points): 9 s (bands at 72 k-points) and 11 s (bands at 165 k-points) on 4 vCPUs (AMD EPYC).", "r²SCAN single point with band energies, 5 runs (8 atoms, 384 k-points): from 6 s (bands at 396 k-points) to 11 s (bands at 320 k-points) on 16 vCPUs, summing to 39 s.", "BoltzTraP2, band interpolation and Boltzmann transport, 4 runs (8 atoms, 6 bands): from 12 s (396 irreducible k-points) to 16 s (990 irreducible k-points) on 4 vCPUs (AMD EPYC), summing to 57 s.", "Together these used 16 vCPU-minutes."]}}